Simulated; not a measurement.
{"formula": "C7H14ClN10NdO6", "space_group": "P-1", "property": "band gap", "method": {"name": "HSE06, without phonons or spin–orbit coupling", "program": "our DFT code", "known_error": "In our tests on crystals other than halides to which it gave 4 to 6 eV, HSE06 missed 14 measured band gaps by 0.4 eV on average, nearly always too narrow, and 28 edges of absorption by as much, either way."}, "notes": ["Real 4f levels can lie within the gap, and absorb light below it.", "Coordinates of k are in the reciprocal axes of the conventional cell.", "The remaining notes are on the crystal's structure and ground state.", "Nd is calculated as trivalent, with its 4f electrons held in the core, so their moment and levels are left out. Its PAW file is pslibrary's, regenerated with an added f projector that was set by agreement with VASP."], "values": {"band_gap_eV": 5.33, "gap_type": "indirect, but nearly direct", "valence_top_at": "zone-boundary point k = (0.5, 0, 0)", "conduction_bottom_at": "Γ", "least_direct_gap_eV": 5.36, "least_direct_gap_at": "zone-boundary point k = (0, 0.5, 0)"}, "structure": {"cell": {"a": 8.862, "b": 10.005, "c": 9.76, "alpha": 65.53, "beta": 71.71, "gamma": 85.7}, "sites": [["Nd", "2i", 0.1107, 0.0616, 0.1723], ["C", "2i", 0.0838, 0.7952, 0.5473], ["C", "2i", 0.1251, 0.7755, 0.0349], ["C", "2i", 0.1676, 0.6658, 0.6383], ["C", "2i", 0.2425, 0.6685, 0.0993], ["C", "2i", 0.2985, 0.0325, 0.588], ["C", "2i", 0.3255, 0.5613, 0.4443], ["C", "2i", 0.373, 0.5511, 0.9092], ["O", "2i", -0.0128, 0.8549, 0.626], ["O", "2i", 0.0762, 0.7643, 0.9325], ["O", "2i", 0.0851, 0.8703, 0.0907], ["O", "2i", 0.1222, 0.8346, 0.4005], ["O", "2i", 0.1629, 0.0695, 0.69], ["O", "2i", 0.2748, 0.1346, 0.8924], ["N", "2i", 0.1149, 0.4321, 0.6356], ["N", "2i", 0.19, 0.4206, 0.1313], ["N", "2i", 0.1807, 0.3612, 0.551], ["N", "2i", 0.2052, 0.559, 0.5712], ["N", "2i", 0.2401, 0.3437, 0.0503], ["N", "2i", 0.2726, 0.5523, 0.0453], ["N", "2i", 0.3107, 0.4358, 0.4312], ["N", "2i", 0.3542, 0.4189, 0.9115], ["N", "2i", 0.4419, 0.6683, 0.3542], ["N", "2i", 0.4697, 0.6647, 0.7911], ["H", "2i", 0.0942, 0.6103, 0.7609], ["H", "2i", 0.1506, 0.1773, 0.6327], ["H", "2i", 0.1925, 0.6179, 0.2276], ["H", "2i", 0.2238, 0.1088, 0.8299], ["H", "2i", 0.279, 0.7089, 0.6357], ["H", "2i", 0.2736, 0.0405, 0.4823], ["H", "2i", 0.3547, 0.7294, 0.0674], ["H", "2i", 0.3249, 0.9206, 0.6548], ["H", "2i", 0.3723, 0.0816, 0.8862], ["H", "2i", 0.4013, 0.1066, 0.5539], ["H", "2i", 0.4117, 0.7731, 0.3341], ["H", "2i", 0.4435, 0.3618, 0.2907], ["H", "2i", 0.4978, 0.7485, 0.8139], ["H", "2i", 0.4773, 0.3448, 0.7399], ["Cl", "2i", 0.4305, 0.043, 0.177]], "relaxed_in": "r²SCAN+rVV10", "starting_structure": "a measured one from the Crystallography Open Database"}, "ground_state": {"method": "r²SCAN+rVV10", "program": "our DFT code", "energy_above_hull_meV_per_atom": 209, "band_gap_eV": 4.24, "magnetic_order_without_4f_moments": "none"}, "run_times": {"this_property": ["Our DFT code, HSE06 single point with band energies (78 atoms, 8 k-points, bands at 6 k-points): 6.3 min on 32 vCPUs (AMD EPYC)."]}}